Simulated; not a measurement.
{"formula": "NaTlGaI3", "space_group": "P2_1/m", "property": "electric field gradients and quadrupole couplings", "method": {"name": "r²SCAN+rVV10", "program": "dft", "known_error": "In our tests on 74 crystals, 83 quadrupole couplings of various elements lay typically 10% from the measured ones, and within 25% four times in five, though small ones can be far off."}, "notes": ["The gradients are for atoms at rest. Vzz is the tensor's principal value of largest size. A coupling is the size of eQVzz/h, for the isotope's tabulated quadrupole moment Q (Stone, IAEA, INDC(NDS)-0833, 2021). A site's number counts its element's sites in the structure's order.", "Spin–orbit coupling is left out, which can move the gradients at and beside Tl and I. In our tests it moved some heavy elements' by next to nothing, and Bi's in Bi₂Se₃ by over half.", "We haven't compared a gradient at Tl with measurement, so the known error doesn't cover it.", "The remaining notes are on the crystal's structure and ground state.", "Without spin–orbit coupling, the gap in r²SCAN+rVV10 of a halide of Tl or Pb is typically about 10% too narrow."], "caution": "Some of these results are doubtful; see the notes after them.", "structure": {"cell": {"a": 8.894, "b": 4.434, "c": 11.444, "beta": 105.25}, "sites": [["Na", "2e", 0.1423, 0.25, 0.1534], ["Tl", "2e", 0.7515, 0.25, 0.2969], ["Ga", "2e", 0.5914, 0.25, 0.5394], ["I", "2e", 0.1224, 0.25, 0.8791], ["I", "2e", 0.1593, 0.25, 0.4345], ["I", "2e", 0.5859, 0.25, 0.7814]], "relaxed_in": "r²SCAN+rVV10", "starting_structure": "a calculated one from the Alexandria database"}, "values": {"sites": {"Na": {"Vzz_1e21_V_per_m2": -0.132, "asymmetry": 0.52, "isotope": "23Na", "quadrupole_coupling_size_MHz": 0.333, "highest_NQR_line_MHz": 0.174}, "Tl": {"Vzz_1e21_V_per_m2": 7.06, "asymmetry": 0.98}, "Ga": {"Vzz_1e21_V_per_m2": 3.9, "asymmetry": 0.44, "isotope": "69Ga", "quadrupole_coupling_size_MHz": 16.1, "highest_NQR_line_MHz": 8.32}, "I1": {"Vzz_1e21_V_per_m2": -9.77, "asymmetry": 0.68, "Vzz_axis": "at 61° to its shortest bond (to Na)", "isotope": "127I", "quadrupole_coupling_size_MHz": 163, "highest_NQR_line_MHz": 45.3}, "I2": {"Vzz_1e21_V_per_m2": -12.8, "asymmetry": 0.07, "Vzz_axis": "along c (towards a neighbouring Na)", "isotope": "127I", "quadrupole_coupling_size_MHz": 213, "highest_NQR_line_MHz": 63.7}, "I3": {"Vzz_1e21_V_per_m2": 25.0, "asymmetry": 0.27, "Vzz_axis": "along c (towards a neighbouring Ga)", "isotope": "127I", "quadrupole_coupling_size_MHz": 416, "highest_NQR_line_MHz": 123}}}, "ground_state": {"method": "r²SCAN+rVV10", "program": "dft", "energy_above_hull_meV_per_atom": 67, "magnetic_order": "none"}, "notes_on_the_results": {"notes": ["By Löwdin's projections, I1's p orbital along the axis of Vzz holds 1.91 electrons, and the two across it 1.80 each on average; I2's p orbital along the axis of Vzz holds 1.83 electrons, and the two across it 1.69 each on average; I3's p orbital along the axis of Vzz holds 1.62 electrons, and the two across it 1.84 each on average. These counts move charge from anions to cations, so they compare only between sites with like neighbours, and to about 0.03 electron. In our tests such counts followed large changes of a gradient, but not always those of about 10%.", "Where the asymmetry is near 1, Vzz's sign and axis say little."]}, "run_times": {"this_property": ["r²SCAN+rVV10 single point with electric field gradients (12 atoms, 100 k-points): 20 s on 16 vCPUs (Intel Xeon).", "r²SCAN+rVV10 single point (12 atoms, 100 k-points): 19 s on 16 vCPUs (Intel Xeon).", "Together these used 10 vCPU-minutes."]}}